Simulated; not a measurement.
{"property": "adsorption energy", "adsorbate": "CH4", "adsorbate_name": "methane", "adsorbate_formula": "CH4", "surface": "Ru(0001), with a quarter layer of O in hcp hollows (2×2)", "series": ["Adsorption of the hydrides of C, N, O and F on Ru(0001), with a quarter layer of O in hcp hollows (2×2), changing the element", "Adsorption of the fluoromethanes on Ru(0001), with a quarter layer of O in hcp hollows (2×2), changing the number of F", "Adsorption of CHx on Ru(0001), with a quarter layer of O in hcp hollows (2×2), changing the number of H", "Adsorption of compounds of C on Ru(0001), with a quarter layer of O in hcp hollows (2×2), changing the ligands", "Adsorption of the compounds MH4 on Ru(0001), with a quarter layer of O in hcp hollows (2×2), changing the central atom M", "Adsorption of CH4 on metals with adsorbed O, changing the metal, with its usual cover of O", "Adsorption of CH4 on the metals, nitrides and oxides that meet in selective deposition, changing the surface", "Adsorption of CH4 on Ru(0001), changing how the surface is ended"], "definition": "The energy of the slab with one adsorbate, less those of the relaxed clean slab and the free adsorbate, so that a negative one means binding. It has no zero-point, thermal or spin–orbit term.", "method": "Plane-wave PAW DFT, with a dipole correction and Gaussian smearing of 0.2 eV, extrapolated to none. r²SCAN+rVV10 relaxed the slabs at a cutoff of 570 eV with a shifted 2×2 mesh, and their energies are single points with a shifted 3×3 mesh. rev-vdW-DF2 and vdW-DF2 each relaxed the lowest structure and its references again, with no search of its own (so a looser form may be lower in it) and with the slab scaled to its own lattice, at 510 eV (570 for vdW-DF2). The free adsorbate is in a box, at Γ with 0.01 eV of smearing. The DFT code's cutoffs are the middle of a smooth edge, and its single points have its search for lower electronic states. The slab's runs have no spin.", "slab": "The slab was cut from the bulk crystal, with 4 atomic layers. The lowest 2 are held at the bulk's places. Its cell has 64 Ru and 4 O, and one adsorbate on one side, which is 0.99 per nm².", "search": "The learned potential PET-MAD with D3 and another learned potential proposed poses from 208 starts and 48 further moves. DFT took a few steps in 10 trials, and went on to relax 4. The search was for the whole molecule, and didn't look for its reactions, whose products may lie much lower. Starts were put in contact, so a barrier may lie between the gas and a structure here.", "known_errors": "This sort of face wasn't checked against measurements. On others r²SCAN+rVV10 mostly bound small adsorbates too strongly, with mean errors of 23% for atoms, radicals and CO on bare metals, 31% for other molecules there and 41% on bare conducting compounds. Against the RPA on its own structures, on Cu, Ru, Mo and TiN, r²SCAN+rVV10 bound molecules more strongly by 0.42 eV on average (44%, in 38 cases), and atoms and radicals by 0.45 eV (12%, in 17). rev-vdW-DF2 did so by 21% and 13%. In 70 random cases, two searches that were at least as thorough as this one differed by over 0.05 eV in five (by up to 1.2 eV, or about 50%), and in a sixth only one of them found a minimum with the molecule whole. So a lower structure is missed in a few per cent or more. In 25 cases, 1.3 to 2 times the area moved the energy by 0.02 eV on average (1%), and 0.19 at most. On ten metallic faces two more held layers moved CO's and O's energies by 0.06 eV on average (2%), and by 0.13 at most.", "adsorption_energy_eV": {"r²SCAN+rVV10": -0.37, "rev-vdW-DF2": -0.26, "vdW-DF2": -0.19}, "agreement": "The 3 functionals agree on the sign. They span 0.18 eV, or 49% of r²SCAN+rVV10's value.", "in_r²SCAN+rVV10": {"geometry": {"about": "A bond here is a distance within 0.4 Å of the sum of two covalent radii, or 0.3 Å with H, and a partial one within about 0.7 Å.", "binding": "Its H is near enough to the surface's Ru for a long or partial bond.", "bonds_to_the_surface": {"adsorbate H (which had bonds to 1 C) to surface Ru": {"ang": [2.08], "bond_index_ICOBI": [0.05]}}, "height_of_its_lowest_C_over_the_outermost_O_ang": 1.64, "its_most_changed_bonds_free_and_adsorbed_ang": {"C–H": [[1.087, 1.116], [1.088, 1.087], [1.087, 1.088], [1.088, 1.088]]}, "largest_move_in_the_slab_but_for_H_ang": {"Ru": 0.03}, "shortest_distance_to_its_periodic_images_ang": 8.98}, "parts_of_the_energy_eV": {"straining_the_slab": 0.02, "straining_the_adsorbate": 0.04, "joining_the_two_in_those_shapes": -0.43}, "rVV10's_term_within_the_whole_eV": -0.19, "bader_charges_e": {"net_on_the_adsorbate's_atoms": 0.03, "at_its_closest_bonds_before_and_after": {"adsorbate H (which had bonds to 1 C)": [-0.01, -0.05], "surface Ru": [-0.01, 0.03]}}, "dipole_of_the_free_adsorbate_debye": 0.0, "work_function_clean_and_covered_eV": [5.29, 4.92], "d_band_centre_of_the_clean_site_from_the_fermi_level_eV": {"Ru": -1.64}, "vibrations": {"about": "Harmonic and unscaled. The slab is fixed. Modes against the surface are rough, and those under 100 cm⁻¹ aren't listed.", "free_per_cm": [3151, 3149, 3149, 3031, 1561, 1561, 1326, 1325, 1325], "adsorbed_per_cm": [3158, 3156, 3056, 2743, 1530, 1508, 1362, 1290, 1210, 329, 172, 132, 113, 100], "change_of_zero_point_energy_on_adsorption_eV": 0.02}, "structure": {"about": "In Å, from the slab's nearest atom, with z along the outward normal.", "cell_ang": [[10.788, 0.0, 0.0], [-5.394, 9.343, 0.0], [0.0, 0.0, 24.0]], "adsorbate": ["C -0.06 -0.03 2.83", "H 0.56 0.31 1.97", "H 0.58 -0.69 3.41", "H -0.97 -0.55 2.55", "H -0.31 0.87 3.39"], "nearest_atoms_of_the_slab": ["Ru 0.00 0.00 0.00", "O -2.69 -1.56 1.19", "Ru 2.71 0.09 0.05", "Ru 1.44 2.30 0.05", "O 2.70 -1.56 1.19", "O 0.01 3.11 1.19", "Ru -2.71 0.09 0.05", "Ru -1.27 -2.40 0.05", "Ru 1.28 -2.39 0.06", "Ru -1.43 2.30 0.06"]}}, "as_the_other_functionals_relaxed_it": {"rev-vdW-DF2": {"lattice_longer_by_percent": 0.5, "distance_from_its_H_to_Ru_ang": 2.1}, "vdW-DF2": {"lattice_longer_by_percent": 3.6, "binding": "No atom of it is within bonding distance of the surface, and it has no ordinary hydrogen bond.", "distance_from_its_H_to_Ru_ang": 2.56}}, "orbital_levels_from_the_vacuum_eV": {"about": "An empty level within 1.2 eV of the vacuum is left out.", "r²SCAN+rVV10": {"free_adsorbate": {"highest_filled": -9.78}}}, "runs_below": "They are those on the slab with its adsorbate, and any that ran out of memory. The references' had like inputs, and are left out with their warnings. The first steps were stopped after six on purpose, which the DFT code can call a failure.", "run_times": ["relaxations with a learned potential, and not DFT (73 atoms): 18 s on one shared H100.", "search for poses with the learned potential PET-MAD-S 1.6.0 and D3 (73 atoms): 557 s on 16 vCPUs (Intel Xeon).", "r²SCAN+rVV10 first steps from several poses in the DFT code, 3 runs (73 atoms): 294 to 1,610 s each on 8 vCPUs (AMD EPYC, Intel Xeon).", "r²SCAN+rVV10 relaxation, 3 runs (73 atoms): 87 to 295 s each on 8 vCPUs (AMD EPYC).", "r²SCAN+rVV10 forces at displaced structures, for vibrations, in the DFT code (73 atoms): 5,014 s on 8 vCPUs (Intel Xeon).", "r²SCAN+rVV10 single point, 2 runs (73 atoms): 343 to 518 s each on 8 vCPUs (AMD EPYC).", "rev-vdW-DF2 relaxation (73 atoms): 278 s on 8 vCPUs (Intel Xeon).", "rev-vdW-DF2 single point (73 atoms): 174 s on 8 vCPUs (Intel Xeon).", "vdW-DF2 relaxation (73 atoms): 271 s on 8 vCPUs (AMD EPYC).", "vdW-DF2 single point (73 atoms): 104 s on 8 vCPUs (AMD EPYC)."]}